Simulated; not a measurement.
{"formula": "MnBrCl2", "space_group": "C2/m", "property": "effective masses", "method": {"name": "r²SCAN+U+rVV10 without spin–orbit coupling or phonons, as the bare bands' conductivity masses, averaged over each edge's carriers at 300 K", "program": "The DFT code and BoltzTraP2 26.3.1"}, "notes": ["The layers lie in the ab plane.", "A carrier's mass is the harmonic mean over directions.", "The distance to the next band is the least at one k-point, among the states within 0.1 eV of the edge.", "The moments are held in their order, which a real crystal may have lost at 300 K. Another order, even of nearly the same energy, can halve or double a heavy mass.", "These masses can depend strongly on the U, and with the same U two codes differed by a quarter in one of our tests. Real carriers in such a crystal may hop as small polarons, which are left out.", "Coordinates of k are in the reciprocal axes of the conventional cell.", "The remaining notes are on the crystal's structure and ground state.", "In our tests on five chlorides and bromides, the gap in r²SCAN with a U was up to 1.5 eV too narrow.", "r²SCAN+U+rVV10 can choose the wrong magnetic order, or give one to a crystal that really has none."], "caution": "Some of these results are doubtful; see the notes after them.", "structure": {"cell": {"a": 6.398, "b": 10.441, "c": 6.03, "beta": 97.39}, "sites": [["Mn", "4g", 0, 0.1746, 0], ["Br", "4i", 0.1615, 0, 0.2461], ["Cl", "8j", 0.178, 0.3233, 0.228]], "relaxed_in": "r²SCAN+U+rVV10 (U = 1.7 eV on Mn)", "starting_structure": "a calculated one, made by putting other elements into a structure from the Materials Project or the Crystallography Open Database and relaxing it with the learned potential PET-OMat"}, "values": {"electron_mass_mₑ": 2.2, "electron_masses_by_direction_mₑ": {"at 21° from the normal to the ab plane": 1.1, "along b": 2.2, "at 19° from [10−1]": 35}, "electron_mass_within_layers_mₑ": 3.4, "electron_density_of_states_mass_mₑ": 3.5, "effective_density_of_conduction_states_at_300_K_per_cm3": 1.7e+20, "conduction_bottom_at": "zone-boundary point k = (0, 1, 0.5)", "distance_to_the_next_conduction_band_of_its_spin_eV": 2.63, "hole_mass_mₑ": 6.6, "hole_masses_by_direction_mₑ": {"along a": 3.7, "along b": 10, "normal to the ab plane": 12}, "hole_mass_within_layers_mₑ": 5.4, "hole_density_of_states_mass_mₑ": 10, "effective_density_of_valence_states_at_300_K_per_cm3": 8.2e+20, "valence_top_at": "zone-boundary point k = (0, 0, 0.5)", "distance_to_the_next_valence_band_of_its_spin_eV": 0.16}, "ground_state": {"method": "r²SCAN+U+rVV10", "program": "dft", "energy_above_hull_meV_per_atom": 99, "magnetic_order": "antiferromagnetic"}, "notes_on_the_results": {"notes": ["The gap of these bands, 0.89 eV, is well under HSE06's, 1.87, but HSE06 can overstate the gaps of such compounds, so either may be the nearer."], "on_the_method": {"known_error": "We have no test on magnets or on bands as narrow as its holes', whose masses depend strongly on the functional and the U, and whose real carriers often hop as small polarons."}}, "run_times": {"this_property": ["r²SCAN+U+rVV10 single point with band energies, 5 runs (8 atoms, 192 k-points, spin-polarised): from 16 s (bands at 88 k-points) to 73 s (bands at 320 k-points) on 16 vCPUs (Intel Xeon), summing to 4.0 min.", "BoltzTraP2, band interpolation and Boltzmann transport (8 atoms, 10 bands, 610 irreducible k-points): 9 s on 4 vCPUs (Intel Xeon).", "Together these used 65 vCPU-minutes."]}}